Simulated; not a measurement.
{"formula": "MgBi3", "space_group": "Imm2", "property": "orbital make-up of the electronic states", "method": {"name": "r²SCAN+rVV10, with Löwdin's projections of the states", "program": "our DFT code", "known_error": "In our tests on 61 crystals, our DFT code and VASP agreed within 0.05 eV on a centre and 1 point on a share nine times in ten, but another choice of orbitals often changes a share by 10 to 60% of itself, and typically moves a centre by 0.1 eV, or by 0.3 for an early metal's d and 0.7 for a metal's p."}, "notes": ["Our DFT code projects the states on free atoms' orbitals, made orthogonal by Löwdin's method, and our own script averages over energy, so counts and shares are approximate.", "A shell's centre is the mean energy of the middle 80% of its filled states, over all its element's atoms, and its marks are the means around their 10% and 90% points. Its count includes its share of the bonds, so a formally empty shell has one too.", "Energies are from the Fermi level, and states are counted down to −17 eV. A shell may have gaps between its marks, so its centre is a mean and needn't be a level. Weight in a distant band can pull a mark far out, and the centre too.", "Densities of states are of both spins, and are converged to about 5%, except beside narrow peaks and in dips. Those at the Fermi level are averaged over about 0.1 eV, so beside a steep edge they take in its tail.", "The rest of the states lies in shells that aren't named, such as most elements' outer s, or in no orbital, as between the atoms. Most metals' empty p shells aren't projected on, so their neighbours' counts and shares take in part of that weight.", "These states are calculated without spin–orbit coupling, which would split Bi 6p."], "values": {"filled_shells": {"Bi 6s": {"electrons_per_atom": 1.9, "centre_eV": -10.86, "lower_mark_eV": -12.5, "upper_mark_eV": -6.4}, "Bi 6p": {"electrons_per_atom": 3.4, "centre_eV": -2.61, "lower_mark_eV": -6.2, "upper_mark_eV": -0.6}}, "states_at_the_fermi_level_per_eV_per_atom": 0.63, "mean_states_per_eV_per_atom_in_ranges_from_the_fermi_level": {"−1.5 to 0 eV": 0.55, "−0.3 to 0 eV": 0.59, "0 to 0.3 eV": 0.53, "0 to 1.5 eV": 0.41}, "shares_at_the_fermi_level_percent": {"Bi 6p": 88, "Bi 6s": 3, "the rest": 9}, "states_at_the_fermi_level_per_eV_per_atom_of_its_element": {"Bi 6s": 0.027, "Bi 6p": 0.75}}, "structure": {"cell": {"a": 3.353, "b": 12.262, "c": 5.842}, "sites": [["Mg", "2a", 0, 0, 0], ["Bi", "2b", 0, 0.5, 0.0507], ["Bi", "4d", 0, 0.3076, 0.6921]], "relaxed_in": "r²SCAN+rVV10", "starting_structure": "a calculated one from the Alexandria database"}, "ground_state": {"method": "r²SCAN+rVV10", "program": "our DFT code", "energy_above_hull_meV_per_atom": 146, "magnetic_order": "none"}, "notes_on_the_results": {"notes": ["Within 1.5 eV of the Fermi level the density of states, per eV and atom and averaged over about 0.1 eV, is highest (0.77) at the lower end of that range. Within 1.5 eV of the Fermi level it is lowest (0.29) at +0.85 eV."]}, "run_times": {"this_property": ["Our DFT code, r²SCAN+rVV10 single point with density of states (4 atoms, 11×11×11 k-mesh, 20×20×20 k-mesh for the density of states): 34 s on 16 vCPUs (AMD EPYC)."]}}